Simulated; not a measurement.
{"formula": "KMgF3", "space_group": "Pm-3m", "property": "the bulk modulus, at the volume where the RPA's energy is least", "method": {"name": "the RPA on the bulk modulus, starting from the crystal as relaxed in r²SCAN", "program": "VASP 6.6.1; our DFT code", "by_quantity": ["bulk modulus: RPA"], "in_general": "Exact exchange plus correlation in the random-phase approximation (RPA), on r²SCAN's orbitals, at five volumes, without vibrations. The ground state's own method gives the curve's shape. Against measurements listed by Goldzak et al. (2022) and Levämäki et al. (2014), it missed on average by 2% for seven simple insulators, 4% for ten nonmagnetic transition metals and 7% for five soft metals. r²SCAN missed by 3, 8 and 6%. VASP gives the exchange and correlation energies, or our DFT code for a soft metal, and in a check the other repeats them. Our own scripts choose the cells, combine and extrapolate the runs, and fit the curve.", "caveats": ["The error is judged from the energies' scatter and their changes with the settings, and from the error of the volume, on which a modulus depends steeply. It leaves out the RPA's own error."]}, "notes": ["VASP calculated the energy by the RPA, with exact exchange, on r²SCAN's orbitals, at 10.33, 11.42, 12.62, 13.94 and 15.41 Å³ per atom.", "The error is judged from the energies' scatter and their changes with the settings, and from the error of the volume, on which a modulus depends steeply. It leaves out the RPA's own error. The calculations went as far as 64 k-points."], "structure": {"cell": {"a": 3.981}, "sites": [["K", "1a", 0, 0, 0], ["Mg", "1b", 0.5, 0.5, 0.5], ["F", "3c", 0, 0.5, 0.5]], "relaxed_in": "r²SCAN", "starting_structure": "a measured one from the Crystallography Open Database"}, "values": {"bulk_modulus_by_the_RPA_in_GPa": 78}, "notes_on_the_results": {"notes": ["Bulk modulus by the RPA: 78 ± 5 GPa, at zero pressure and without vibrations. That is at 12.64 Å³ per atom, where its energy is least.", "From the same cells r²SCAN gives 78 GPa, at its own 12.62 Å³ per atom.", "At those volumes the RPA's energy lies 147, 34, 0, 25 and 103 meV per atom above the lowest of them, and r²SCAN's figures are 145, 33, 0, 28 and 104.", "r²SCAN's curve is scaled and tilted to fit the RPA's energies, which scatter about it by 1.1 meV per atom. The symmetry is kept, so nothing here tests whether the crystal is stable."], "on_the_method": {"uncertainty_of_the_calculation": {"bulk modulus": "5.0 GPa"}}}, "run_times": {"this_calculation": ["Our DFT code, r²SCAN relaxation in a fixed cell, 5 runs (5 atoms, 686 k-points, 1 step): 3 s each on 4 vCPUs (AMD EPYC), summing to 15 s."]}}